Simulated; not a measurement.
{"formula": "LaPuBr5", "space_group": "P2_1/m", "property": "orbital make-up of the electronic states", "method": {"name": "r²SCAN+rVV10, with Löwdin's projections of the states", "program": "our DFT code", "known_error": "In our tests on 61 crystals, our DFT code and VASP agreed within 0.05 eV on a centre and 1 point on a share nine times in ten, but another choice of orbitals often changes a share by 10 to 60% of itself, and typically moves a centre by 0.1 eV, or by 0.3 for an early metal's d and 0.7 for a metal's p."}, "notes": ["Our DFT code projects the states on free atoms' orbitals, made orthogonal by Löwdin's method, and our own script averages over energy, so counts and shares are approximate.", "A shell's centre is the mean energy of the middle 80% of its filled states, over all its element's atoms, and its marks are the means around their 10% and 90% points. Its count includes its share of the bonds, so a formally empty shell has one too.", "In reality the 5f states of Pu are much changed by spin–orbit coupling and by correlation, which are left out, so their figures are only a rough guide.", "The shares of the highest filled and the lowest empty state are means over any states that are degenerate with them. Those within 0.3 eV can differ, since a flatter band nearby can outweigh that state.", "The rest of the states lies in shells that aren't named, such as most elements' outer s, or in no orbital, as between the atoms. Most metals' empty p shells aren't projected on, so their neighbours' counts and shares take in part of that weight.", "The d shells of La and Pu are wide enough to take in part of the neighbours' states, so their weight in the filled states can be too high.", "The f shell of La is empty in the free atom, so its count is mixed in from other states, and its weight in the filled states depends much on the projection.", "r²SCAN puts the empty f levels of La too low, so their share of the lowest empty states can be too high.", "These states are calculated without spin–orbit coupling, which would split Br 4p.", "The remaining notes are on the crystal's structure and ground state.", "A partly filled 5f shell has several states in r²SCAN, and a calculation can end in one that is up to 0.1 eV per atom above the lowest, with another gap and another ranking of the magnetic orders.", "r²SCAN puts the filled 5f levels of plutonium too high and the empty ones too low, so the real gap may be much wider than r²SCAN's, as it was by 1.5 to 2 eV in our tests of three dioxides.", "The ground state's two gaps alone don't show whether spin–orbit coupling has inverted the bands.", "r²SCAN+rVV10 can choose the wrong magnetic order, or give one to a crystal that really has none."], "caution": "The crystal's structure or ground state is in some doubt; see the notes after the results.", "structure": {"cell": {"a": 7.845, "b": 4.207, "c": 13.465, "beta": 88.52}, "sites": [["La", "2e", 0.0748, 0.25, 0.1596], ["Pu", "2e", 0.5677, 0.25, 0.6548], ["Br", "2e", 0.1715, 0.25, 0.7738], ["Br", "2e", 0.1494, 0.25, 0.377], ["Br", "2e", 0.4528, 0.25, 0.1799], ["Br", "2e", 0.6586, 0.25, 0.4314], ["Br", "2e", 0.8053, 0.25, 0.9891]], "relaxed_in": "r²SCAN+rVV10", "starting_structure": "a calculated one from the Alexandria database"}, "values": {"filled_shells": {"La 5d": {"electrons_per_atom": 1.7, "centre_eV": null, "lower_mark_eV": null, "upper_mark_eV": -1.0}, "La 4f": {"electrons_per_atom": 0.2, "centre_eV": -3.52, "lower_mark_eV": -5.0, "upper_mark_eV": -0.2}, "Pu 6d": {"electrons_per_atom": 1.6, "centre_eV": null, "lower_mark_eV": null, "upper_mark_eV": -2.2}, "Pu 5f": {"electrons_per_atom": 5.6, "centre_eV": -0.66, "lower_mark_eV": -1.6, "upper_mark_eV": -0.1}, "Br 4p": {"electrons_per_atom": 5.3, "centre_eV": -4.41, "lower_mark_eV": -5.6, "upper_mark_eV": -3.4}}, "shares_within_0.3_eV_of_the_valence_band_top_percent": {"Pu 5f": 81, "La 5d": 8, "Pu 6d": 4, "Br 4p": 3, "La 4f": 1, "the rest": 2}, "shares_within_0.3_eV_of_the_conduction_band_bottom_percent": {"Pu 5f": 53, "La 5d": 21, "Pu 6d": 10, "Br 4p": 6, "La 4f": 6, "the rest": 4}, "shares_of_the_highest_filled_state_percent": {"Pu 5f": 60, "La 5d": 17, "Pu 6d": 7, "Br 4p": 7, "La 4f": 6, "the rest": 3}, "shares_of_the_lowest_empty_state_percent": {"Pu 5f": 71, "La 5d": 11, "Pu 6d": 9, "Br 4p": 5, "La 4f": 1, "the rest": 3}, "other_spins_edge_below_the_valence_band_top_eV": 3.01, "other_spins_edge_above_the_conduction_band_bottom_eV": 0.42, "top_and_bottom_have_opposite_spins": false}, "ground_state": {"method": "r²SCAN+rVV10", "program": "our DFT code", "energy_above_hull_meV_per_atom": 21, "magnetic_order": "ferromagnetic", "kind_of_order_is_decided_in_this_method": false}, "notes_on_the_results": {"notes": ["Part of La 5d lies far down, among the s bands, which pull its lower mark down to −13.1 eV, and can pull its centre too, which comes out at −5.00 eV, so neither is given as a value.", "Part of Pu 6d lies far down, among the s bands, which pull its lower mark down to −16.4 eV, and can pull its centre too, which comes out at −6.37 eV, so neither is given as a value.", "Energies are from the valence-band top, and states are counted down to −12 eV, or −17 for La 5d, Pu 6d and Br 4p. A shell may have gaps between its marks, so its centre is a mean and needn't be a level. Weight in a distant band can pull a mark far out, and the centre too.", "The remaining notes are on the crystal's structure and ground state.", "The crystal's strongest bonds, judged by their lengths, formed layers before its relaxation, and now form a three-dimensional network.", "The ground state's moments on plutonium are the spins alone, without the orbital moments that spin–orbit coupling brings. The real moments on plutonium, and their order, may be quite different, or they may vanish.", "The magnetic order is undecided, since the lowest states are too close to rank with confidence."]}, "run_times": {"this_property": ["Our DFT code, r²SCAN+rVV10 single point with density of states (14 atoms, 84 k-points, 455-point k-mesh for the density of states, spin-polarised): 60 s on 16 vCPUs (AMD EPYC)."]}}